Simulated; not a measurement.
{"formula": "RbAg3ZrS4", "space_group": "P-43m", "property": "spin–orbit splittings at the band edges", "method": {"name": "r²SCAN with spin–orbit coupling", "program": "dft", "known_error": "In our tests on 11 semiconductors with no atom heavier than tellurium, r²SCAN's split-off energies were typically 5% under the measured ones (in Carrier and Wei, arXiv:cond-mat/0403409), while its gaps are usually too narrow, and its spin splittings have had only one test against measurement (Sakano et al., arXiv:1205.3005)."}, "notes": ["The bands, and so the gap, were made self-consistent with spin–orbit coupling, with no atom moved.", "The remaining notes are on the crystal's structure and ground state.", "r²SCAN+rVV10 puts Cu's and Ag's filled d levels too high, so such a compound's gap is typically 0.6 to 1.1 eV too narrow, and can close."], "structure": {"cell": {"a": 6.303}, "sites": [["Rb", "1a", 0, 0, 0], ["Ag", "3c", 0, 0.5, 0.5], ["Zr", "1b", 0.5, 0.5, 0.5], ["S", "4e", 0.2801, 0.2801, 0.2801]], "relaxed_in": "r²SCAN+rVV10", "starting_structure": "a calculated one from the Open Quantum Materials Database"}, "values": {"r²SCAN_gap_without_the_coupling_eV": 1.69, "r²SCAN_gap_with_the_coupling_eV": 1.63, "valence_top_at": "R", "conduction_bottom_at": "Γ", "valence_split_off_energy_eV": 0.072, "valence_spin_splitting_meV": 0, "valence_spin_splitting_coefficient_α_eV_Å": "under 0.05", "conduction_spin_splitting_meV": 0, "conduction_spin_splitting_coefficient_α_eV_Å": "under 0.05"}, "ground_state": {"method": "r²SCAN+rVV10", "program": "dft", "energy_above_hull_meV_per_atom": 93, "magnetic_order": "none"}, "notes_on_the_results": {"notes": ["Without the coupling, the valence edge at R is a threefold level. With it, the edge there is twofold, counting spins, and a fourfold level lies 72 meV lower, which is the split-off energy. The coupling has the reverse of its sign in p orbitals, so papers often give this energy a minus sign.", "Without the coupling, the conduction edge isn't a threefold level that lies clear of the other bands, so it gets no split-off energy.", "Spins at the valence edge: the band's two branches lie within 1 meV of each other. Near R they have no splitting that is linear in k, or one with a coefficient under 0.05 eV Å.", "Spins at the conduction edge: the band's two branches lie within 1 meV of each other. Near Γ they have no splitting that is linear in k, or one with a coefficient under 0.05 eV Å."]}, "run_times": {"this_property": ["r²SCAN single point, 2 runs (9 atoms): 10 s (54 k-points) and 17 s (256 k-points) on 4 vCPUs (Intel Xeon).", "r²SCAN single point with band energies, 2 runs (9 atoms, 54 k-points): 11 s (bands at 19 k-points) and 11 s (bands at 4 k-points) on 4 vCPUs (Intel Xeon).", "r²SCAN+SOC single point with band energies (9 atoms, 54 k-points, with a search for the band edges over many further k-points): 27 s on 16 vCPUs (Intel Xeon).", "Together these used 10 vCPU-minutes."]}}